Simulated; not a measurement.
{"formula": "Y5Zr", "space_group": "Cmmm", "property": "relaxed structure and formation energy", "method": {"name": "r²SCAN", "program": "dft", "known_error": "On alloys and other crystals with few anions or none in our tests, it missed measured formation enthalpies by 0.05 eV per atom and volumes by 1.5% on average. Its competing phases and elements may have used any of our builds. Put on one zero, their energies agreed within 0.13 meV per atom in nine of ten, but about one magnetic run in fifty ended in another state."}, "notes": ["A learned potential took the relaxation's first steps, and DFT finished it. No distortion of lower symmetry was looked for, except any that an order of spins or orbitals brings, so the crystal may be unstable against one.", "The hull is built from a list of measured and predicted phases of these elements, in the same method. Most of those were relaxed by a learned potential and then loosely by DFT, which in a few left the potential's cell as it was.", "In our tests the cohesive energies of 22 transition metals missed by 0.4 eV per atom on average, and a compound carries its elements' errors in proportion.", "The states at the Fermi level are averaged over about 0.1 eV.", "A label such as Y1 counts that element's sites, in the structure's order.", "The formation energy is relative to hcp Y (ferromagnetic in r²SCAN, unlike the real metal; the moments lower that metal by about 40 meV per Y atom) and ω-Zr (lower in r²SCAN than its usual form)."], "caution": "Some of these results are doubtful; see the notes after them.", "structure": {"cell": {"a": 5.047, "b": 14.67, "c": 5.054}, "sites": [["Y", "2a", 0, 0, 0], ["Y", "4i", 0, 0.3397, 0], ["Y", "4j", 0, 0.1596, 0.5], ["Zr", "2c", 0.5, 0, 0.5]], "relaxed_in": "r²SCAN", "before_relaxation": {"source": "a calculated one from the Alexandria database", "space_group": "Cmmm", "cell": {"a": 4.941, "b": 14.829, "c": 4.973}, "sites": [["Y", "2a", 0, 0, 0], ["Y", "4i", 0, 0.3396, 0], ["Y", "4j", 0, 0.1595, 0.5], ["Zr", "2c", 0.5, 0, 0.5]]}}, "values": {"formation_energy_eV_per_atom": 0.118, "energy_above_hull_meV_per_atom": 118, "cohesive_energy_eV_per_atom": 4.26, "band_gap_eV": 0.0, "states_at_fermi_level_per_eV_per_atom": 0.91, "unenhanced_sommerfeld_coefficient_mJ_per_K2_per_mol_of_atoms": 2.15, "density_g_per_cm3": 4.76, "volume_Å3_per_atom": 31.18, "magnetic_order": "antiferromagnetic", "kind_of_order_is_decided_in_this_method": false, "net_moment_μB_per_formula_unit": 0.0, "dimensions_of_bonding": 3, "is_polar": false, "nearest_neighbours_Å": {"Y–Y": 3.44, "Y–Zr": 3.44}, "neighbours": {"Y1": "8 Y (4 at 3.44 and 4 at 3.45 Å) and 4 Zr at 3.57 Å [cuboctahedron]", "Y2": "10 Y at 3.45 to 3.66 Å and 2 Zr at 3.45 Å [cuboctahedron]", "Y3": "2 Zr at 3.44 Å and 10 Y (2 at 3.44, 4 at 3.57 and 4 at 3.66 Å) [cuboctahedron]", "Zr": "12 Y (4 at 3.44, 4 at 3.45 and 4 at 3.57 Å) [cuboctahedron]"}, "lowest_mixture_of_other_formulas": [{"formula": "Y", "share_of_atoms": 0.833}, {"formula": "Zr", "share_of_atoms": 0.167}], "energy_above_that_mixture_meV_per_atom": 118}, "notes_on_the_results": {"notes": ["Another structure of this formula, one from Alexandria in space group Cm, lies 46 meV per atom below the crystal. That structure has a formation energy of 0.073 eV per atom and 31.4 Å³ per atom, and is listed with 6 atoms in its primitive cell. On its own mesh of k-points, that structure's gap is zero in r²SCAN.", "The magnetic order is undecided, since the lowest states are too close to rank with confidence. DFT often gives a metal weak moments that the real one lacks, so this one's may not be real.", "In its magnetic order, a distortion shifts atoms by up to 0.05 Å, which is averaged out in the structure that is given."]}, "run_times": {"relaxation_and_ground_state": ["The learned potential PET-MAD, first guess at the structure, which DFT may not use (6 atoms): 9 s on 4 vCPUs (AMD EPYC).", "r²SCAN single point, 5 runs (6 atoms): from 8 s (200 k-points, light settings) to 94 s (480 k-points, spin-polarised) on 4 vCPUs, summing to 2.8 min.", "r²SCAN single point, 6 runs (spin-polarised): from 24 s (12 atoms, 96 k-points, light settings) to 2.8 min (24 atoms, 128 k-points) on 16 vCPUs, summing to 5.8 min.", "r²SCAN relaxation, 5 runs (spin-polarised): from 11 s (6 atoms, 216 k-points, 4 steps) to 5.7 min (24 atoms, 128 k-points, 4 steps) on 16 vCPUs, summing to 11 min.", "r²SCAN single point, 3 runs (12 atoms, spin-polarised, light settings): from 2.2 min to 5.5 min (both of those: 96 k-points) on 4 vCPUs (Intel Xeon), summing to 12 min.", "r²SCAN single point (12 atoms, 96 k-points, spin-polarised, light settings): 57 s on 16 vCPUs (Intel Xeon).", "r²SCAN single point with band energies (24 atoms, 128 k-points, bands at 87 k-points, spin-polarised): 3.6 min on 16 vCPUs (Intel Xeon).", "Together these used 6.7 vCPU-hours."]}}